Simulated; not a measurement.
{"formula": "HfZrNi2Sn2", "space_group": "Pm", "property": "relaxed structure and formation energy", "method": {"name": "r²SCAN", "program": "dft", "known_error": "On alloys and other crystals with few anions or none in our tests, it missed measured formation enthalpies by 0.05 eV per atom and volumes by 1.5% on average. Its competing phases and elements may have used any of our builds. Put on one zero, their energies agreed within 0.13 meV per atom in nine of ten, but about one magnetic run in fifty ended in another state."}, "notes": ["A learned potential took the relaxation's first steps, and DFT finished it. No distortion of lower symmetry was looked for, except any that an order of spins or orbitals brings, so the crystal may be unstable against one.", "The values with spin–orbit coupling rest on a further run, with no atom moved. All the others leave it out.", "The hull is built from a list of measured and predicted phases of these elements, in the same method. Most of those were relaxed by a learned potential and then loosely by DFT, which in a few left the potential's cell as it was.", "In our tests the cohesive energies of 22 transition metals missed by 0.4 eV per atom on average, and a compound carries its elements' errors in proportion.", "A label such as Hf1 counts that element's sites, in the structure's order.", "Our list of phases has no other structure of this formula, so none was compared.", "In an intermetallic compound, boride, carbide or silicide of a transition metal, the gap in r²SCAN can be too wide as well as too narrow."], "caution": "Some of these results are doubtful; see the notes after them.", "structure": {"cell": {"a": 8.62, "b": 4.31, "c": 12.93, "beta": 109.47}, "sites": [["Hf", "1a", 0, 0, 0], ["Hf", "1a", 0.2501, 0, 0.5], ["Hf", "1a", 0.5, 0, 0.9996], ["Hf", "1b", 0.125, 0.5, 0.75], ["Zr", "1a", 0.7498, 0, 0.4998], ["Zr", "1b", 0.375, 0.5, 0.2497], ["Zr", "1b", 0.6251, 0.5, 0.7498], ["Zr", "1b", 0.875, 0.5, 0.25], ["Ni", "1a", 0.0639, 0, 0.6256], ["Ni", "1a", 0.3117, 0, 0.1236], ["Ni", "1a", 0.5614, 0, 0.6247], ["Ni", "1a", 0.8121, 0, 0.1237], ["Ni", "1b", 0.1877, 0.5, 0.3757], ["Ni", "1b", 0.4367, 0.5, 0.8753], ["Ni", "1b", 0.6876, 0.5, 0.3749], ["Ni", "1b", 0.9388, 0.5, 0.8754], ["Sn", "1a", 0.125, 0, 0.2499], ["Sn", "1a", 0.374, 0, 0.7502], ["Sn", "1a", 0.6244, 0, 0.2489], ["Sn", "1a", 0.8766, 0, 0.7506], ["Sn", "1b", 0.0017, 0.5, 0.5009], ["Sn", "1b", 0.2497, 0.5, 0.9992], ["Sn", "1b", 0.4988, 0.5, 0.4999], ["Sn", "1b", 0.7498, 0.5, 0.9996]], "relaxed_in": "r²SCAN", "before_relaxation": {"source": "a calculated one from the Open Quantum Materials Database", "space_group": "Pm", "cell": {"a": 8.664, "b": 4.331, "c": 12.995, "beta": 109.47}, "sites": [["Hf", "1a", 0, 0, 0], ["Hf", "1a", 0.25, 0, 0.4999], ["Hf", "1a", 0.5, 0, 0.9998], ["Hf", "1b", 0.125, 0.5, 0.7499], ["Zr", "1a", 0.7499, 0, 0.4999], ["Zr", "1b", 0.375, 0.5, 0.2498], ["Zr", "1b", 0.625, 0.5, 0.7499], ["Zr", "1b", 0.875, 0.5, 0.25], ["Ni", "1a", 0.0642, 0, 0.6257], ["Ni", "1a", 0.3116, 0, 0.1234], ["Ni", "1a", 0.5608, 0, 0.6245], ["Ni", "1a", 0.8119, 0, 0.1235], ["Ni", "1b", 0.188, 0.5, 0.3762], ["Ni", "1b", 0.4364, 0.5, 0.8755], ["Ni", "1b", 0.6876, 0.5, 0.375], ["Ni", "1b", 0.9392, 0.5, 0.8756], ["Sn", "1a", 0.125, 0, 0.2499], ["Sn", "1a", 0.3742, 0, 0.7502], ["Sn", "1a", 0.6245, 0, 0.2491], ["Sn", "1a", 0.8763, 0, 0.7504], ["Sn", "1b", 0.0014, 0.5, 0.5007], ["Sn", "1b", 0.2497, 0.5, 0.9994], ["Sn", "1b", 0.499, 0.5, 0.5], ["Sn", "1b", 0.7498, 0.5, 0.9996]]}}, "values": {"formation_energy_eV_per_atom": -0.717, "energy_above_hull_meV_per_atom": 0, "cohesive_energy_eV_per_atom": 5.36, "band_gap_eV": 0.56, "gap_is_direct": true, "least_direct_gap_eV": 0.56, "density_g_per_cm3": 9.16, "volume_Å3_per_atom": 18.87, "magnetic_order": "none", "formation_energy_with_spin_orbit_eV_per_atom": -0.717, "band_gap_with_spin_orbit_eV": 0.53, "least_direct_gap_with_spin_orbit_eV": 0.53, "dimensions_of_bonding": 3, "is_polar": true, "nearest_neighbours_Å": {"Ni–Sn": 2.62, "Hf–Ni": 2.63, "Zr–Ni": 2.64}, "neighbours": {"Hf1, Hf2, Hf3 and Hf4": "4 Ni at 2.63 to 2.64 Å and 6 Sn at 3.04 to 3.05 Å", "Zr1, Zr2, Zr3 and Zr4": "4 Ni at 2.64 to 2.65 Å and 6 Sn at 3.04 to 3.06 Å", "Ni1, Ni6 and Ni8": "4 Sn at 2.62 to 2.64 Å, 3 Hf at 2.63 to 2.64 Å and 1 Zr at 2.65 Å", "Ni2, Ni4 and Ni5": "2 Hf at 2.63 Å, 4 Sn at 2.63 to 2.65 Å and 2 Zr at 2.64 to 2.65 Å", "Ni3": "1 Hf at 2.63 Å, 4 Sn (3 at 2.64 and 1 at 2.66 Å) and 3 Zr (2 at 2.64 and 1 at 2.65 Å)", "Ni7": "4 Zr at 2.64 Å and 4 Sn at 2.65 Å", "Sn1 and Sn7": "4 Ni at 2.63 to 2.65 Å, 2 Hf at 3.04 to 3.05 Å and 4 Zr at 3.05 Å", "Sn2 and Sn8": "4 Ni at 2.62 to 2.64 Å, 4 Hf at 3.04 to 3.05 Å and 2 Zr at 3.04 to 3.06 Å", "Sn3": "4 Ni (2 at 2.64 and 2 at 2.65 Å), 1 Hf at 3.04 Å and 5 Zr (4 at 3.05 and 1 at 3.06 Å)", "Sn4 and Sn5": "4 Ni at 2.63 to 2.66 Å, 3 Hf at 3.04 Å and 3 Zr at 3.05 to 3.06 Å", "Sn6": "4 Ni (2 at 2.62 and 2 at 2.63 Å), 5 Hf (1 at 3.04 and 4 at 3.05 Å) and 1 Zr at 3.05 Å"}, "lowest_mixture_of_other_formulas": [{"formula": "HfNiSn", "space_group": "F-43m", "share_of_atoms": 0.5, "formation_energy_eV_per_atom": -0.681, "structure_is_from": "the Materials Project"}, {"formula": "ZrNiSn", "space_group": "F-43m", "share_of_atoms": 0.5, "formation_energy_eV_per_atom": -0.754, "structure_is_from": "the Materials Project"}], "energy_above_that_mixture_meV_per_atom": 0}, "notes_on_the_results": {"notes": ["With a gap as narrow as this crystal's, r²SCAN can put the wrong valley lowest, as it does in Ge.", "The formation energy is relative to hcp Hf, ω-Zr (lower in r²SCAN than its usual form), ferromagnetic fcc Ni and grey Sn.", "No moments survive from a start with parallel spins.", "The band gap is direct, at Γ. The conduction bands are as low at the zone-boundary point k = (0, 0.5, 0.5), to within 0.01 eV. Here k is in the reciprocal axes of the conventional cell."]}, "run_times": {"relaxation_and_ground_state": ["The learned potential PET-OMat, first guess at the structure, which DFT may not use (24 atoms): 12 s on 4 vCPUs (AMD EPYC).", "r²SCAN single point, 3 runs (24 atoms): from 21 s (24 k-points, spin-polarised) to 44 s (144 k-points) on 16 vCPUs (AMD EPYC), summing to 92 s.", "r²SCAN single point (24 atoms, 24 k-points): 34 s on 4 vCPUs (AMD EPYC).", "r²SCAN relaxation (24 atoms, 48 k-points, 4 steps): 30 s on 16 vCPUs (AMD EPYC).", "r²SCAN single point with band energies, 2 runs (24 atoms, 48 k-points): 26 s (bands at 21 k-points) and 63 s (bands at 116 k-points) on 16 vCPUs (AMD EPYC).", "r²SCAN+SOC single point with band energies (24 atoms, 24 k-points, bands at 12 k-points): 64 s on 16 vCPUs (AMD EPYC).", "Together these used 76 vCPU-minutes."]}}